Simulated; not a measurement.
{"formula": "Sr3Ni4Si4", "space_group": "Immm", "property": "Bader charges", "method": {"name": "r²SCAN, with Bader's analysis of the density", "program": "our DFT code", "known_error": "In our tests on over 100 crystals, our DFT code's and VASP's mean charges of an element differed by 0.01 e in the median, and by about 0.3 e at most, in perchlorates, where our DFT code's match a calculation with all the electrons."}, "notes": ["Sites are numbered by element in the order of the structure's list, and are given only where an element's atoms differ by 0.05 e or more.", "A Bader charge is not an oxidation state: in a salt it's usually smaller, and in an alloy it also counts how the atoms share the space.", "Our own script averages the atoms' charges, and gives any maximum of the density on a bond between two like atoms of a non-metal or metalloid to those atoms.", "Electrons between the atoms, as in an electride, count as an atom's unless the density has a maximum there."], "values": {"mean_charges_e": {"Sr": 1.35, "Ni": -0.59, "Si": -0.43}, "charges_of_unlike_sites_e": {"Ni1": -0.5, "Ni2": -0.68, "Si1": -0.68, "Si2": -0.17}, "mean_basin_volumes_Å3": {"Sr": 17.7, "Ni": 17.7, "Si": 20.8}}, "structure": {"cell": {"a": 4.074, "b": 4.354, "c": 23.355}, "sites": [["Sr", "2a", 0, 0, 0], ["Sr", "4j", 0.5, 0, 0.1484], ["Ni", "4i", 0, 0, 0.2483], ["Ni", "4j", 0.5, 0, 0.398], ["Si", "4i", 0, 0, 0.4486], ["Si", "4j", 0.5, 0, 0.2956]], "relaxed_in": "r²SCAN", "starting_structure": "a calculated one from the Alexandria database"}, "ground_state": {"method": "r²SCAN", "program": "our DFT code", "energy_above_hull_meV_per_atom": 94, "magnetic_order": "none"}, "run_times": {"this_property": ["Our DFT code, r²SCAN single point with Bader charges (11 atoms, 480 k-points): 12 s on 16 vCPUs (AMD EPYC)."]}}